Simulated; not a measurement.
{"formula": "Sr3LuCrO6", "space_group": "R-3c", "property": "band gap", "method": {"name": "HSE06, without phonons or spin–orbit coupling", "program": "dft", "known_error": "In our tests on 44 magnetic insulators of 3d metals, HSE06 missed the measured gap, mostly an edge of absorption, by 0.7 eV on average, and was usually too wide."}, "notes": ["Excitations within a partly filled d shell can absorb light far below this gap.", "Coordinates of k are in the reciprocal axes of the conventional cell.", "The remaining notes are on the crystal's structure and ground state.", "r²SCAN+U can choose the wrong magnetic order, or give one to a crystal that really has none."], "values": {"band_gap_eV": 4.79, "gap_type": "indirect, but nearly direct", "valence_top_at": "zone-boundary point k = (0, 1, 0.5)", "conduction_bottom_at": "zone-boundary point k = (0.5, 0, 0.5)", "least_direct_gap_eV": 4.82, "least_direct_gap_at": "zone-boundary point k = (0.5, 0, 0.5)", "sizes_of_the_largest_moments_within_atomic_spheres_μB": {"Cr": 2.45}}, "structure": {"cell": {"a": 9.746, "c": 11.172}, "sites": [["Sr", "18e", 0.366, 0, 0.25], ["Lu", "6a", 0, 0, 0.25], ["Cr", "6b", 0, 0, 0], ["O", "36f", 0.0201, 0.1729, 0.3885]], "relaxed_in": "r²SCAN+U (U = 1 eV on Cr)", "starting_structure": "a guess, made by putting other elements into another crystal's structure, and relaxing or resizing it with learned potentials"}, "ground_state": {"method": "r²SCAN+U", "program": "dft", "energy_above_hull_meV_per_atom": 0, "band_gap_eV": 3.49, "magnetic_order": "antiferromagnetic"}, "run_times": {"this_property": ["HSE06 single point with band energies (22 atoms, 3×3×3 k-mesh, bands at 3 k-points, spin-polarised): 2.2 min on 16 vCPUs (Intel Xeon)."]}}